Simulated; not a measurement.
{"formula": "Sr2MgMoN4", "space_group": "Pmmn", "property": "lattice thermal conductivity", "of": {"temperature_K": 300}, "method": {"name": "harmonic phonons by finite displacements in r²SCAN", "program": "Our DFT code for the forces and phonopy 4.13 for the interpolation, with our own scripts for the force constants and sums", "known_error": "In our tests of r²SCAN, 11 of 136 crystals with a measured structure had an imaginary mode, and in 7 crystals whose lowest mode was at 20i to 73i cm⁻¹, VASP's lay within 9 cm⁻¹ of it."}, "notes": ["Wavevectors q are in the reciprocal axes of the conventional cell.", "The remaining notes are on the crystal's structure and ground state.", "The gap in r²SCAN is typically 20 to 30% too narrow, by our tests."], "structure": {"origin_choice": 2, "cell": {"a": 5.918, "b": 7.101, "c": 6.148}, "sites": [["Sr", "4e", 0.25, 0.0017, 0.2366], ["Mg", "2a", 0.25, 0.25, 0.7862], ["Mo", "2b", 0.25, 0.75, 0.798], ["N", "4e", 0.25, 0.5228, 0.6441], ["N", "4f", 0.5048, 0.25, 0.0144]], "relaxed_in": "r²SCAN", "starting_structure": "a calculated one from the Alexandria database"}, "values": {"conductivity_W_per_m_K": null}, "ground_state": {"method": "r²SCAN", "program": "our DFT code", "energy_above_hull_meV_per_atom": 40, "magnetic_order": "none"}, "notes_on_the_results": {"notes": ["No conductivity was calculated, since the Boltzmann equation needs every phonon to be real.", "There are imaginary modes at 1 of the 8 wavevectors that were calculated. The lowest calculated mode is 44i cm⁻¹ at q = (0, 0, 1/2). It has 43% of its kinetic energy on Sr, 30% on Mo and 19% on N, and moves the atoms mostly along b. So the crystal would distort at 0 K, unless zero-point motion prevents it. Heat can make such a structure stable, which harmonic phonons can't show.", "The remaining notes are on the crystal's structure and ground state.", "The crystal's relaxation began in space group Pmn2_1 with 16 atoms in the primitive cell, and ended within 0.03 Å of the higher symmetry of space group Pmmn."]}, "run_times": {"this_property": ["Our DFT code, r²SCAN single point (16 atoms, 128 k-points): 29 s on 4 vCPUs (AMD EPYC).", "Our DFT code, r²SCAN single point, 66 runs: from 8 s (16 atoms, 128 k-points) to 46 s (32 atoms, 64 k-points) on 16 vCPUs, summing to 29 min.", "Our DFT code, r²SCAN DFPT permittivity and Born charges with their ground state (16 atoms, 72 k-points, further k-points of its own for the field's response): 25 s on 16 vCPUs (Intel Xeon).", "phonopy, phonon spectrum and thermal properties from given force constants (16 atoms): 5 s on 4 vCPUs (Intel Xeon).", "phonopy, phonon density of states from given force constants (16 atoms): 2 s on 4 vCPUs (Intel Xeon).", "Together these used 8.0 vCPU-hours."]}}